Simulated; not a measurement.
{"formula": "Ba2ZnGa", "space_group": "P2_1/m", "property": "phonon-limited electrical resistivity", "method": {"name": "An attempt at harmonic phonons and their coupling to each spin's electrons by linear response in PBEsol, without spin–orbit coupling", "program": "dft", "known_error": "It leaves out magnons and disorder of the spins, and in our tests it gave 0.24 to 0.79 times the measured resistivities of seven magnets that are ordered at 300 K, and Fe's current a polarisation of 21%, against 77% measured in a film (arXiv:2412.20531)."}, "notes": ["It's in PBEsol since we don't run r²SCAN's linear response on magnets."], "caution": "The crystal's structure or ground state is in some doubt; see the notes after the results.", "structure": {"cell": {"a": 6.114, "b": 4.644, "c": 9.793, "beta": 97.8}, "sites": [["Ba", "2e", 0.2246, 0.25, 0.4202], ["Ba", "2e", 0.73, 0.25, 0.9293], ["Zn", "2e", 0.6924, 0.25, 0.2726], ["Ga", "2e", 0.1927, 0.25, 0.7682]], "relaxed_in": "r²SCAN", "starting_structure": "a calculated one from the Alexandria database"}, "values": {"resistivity_300K_microohm_cm": null}, "ground_state": {"method": "r²SCAN", "program": "dft", "energy_above_hull_meV_per_atom": 6, "magnetic_order": "ferromagnetic", "kind_of_order_is_decided_in_this_method": false}, "notes_on_the_results": {"notes": ["No value is given. PBEsol loses its moments, so the response would be of another state than the ground state's. Either state may be the real one.", "The remaining notes are on the crystal's structure and ground state.", "Learned potentials relaxed some other structures of this formula and put them higher, and DFT didn't calculate them, so one may still be lower.", "The magnetic order is undecided, since the lowest states are too close to rank with confidence. DFT often gives a metal weak moments that the real one lacks, so this one's may not be real."]}, "run_times": {"this_property": ["PBEsol single point, 2 runs (8 atoms): 17 s (336 k-points) and 19 s (36 k-points, spin-polarised) on 4 vCPUs.", "PBEsol single point (8 atoms, 336 k-points, spin-polarised): 27 s on 16 vCPUs (Intel Xeon).", "PBEsol relaxation (8 atoms, 144 k-points, 5 steps): 5 s on 16 vCPUs (Intel Xeon 6975P-C).", "Together these used 11 vCPU-minutes."]}}